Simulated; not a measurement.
{"material": "amorphous Ge₂₆Te₆₇Se₇", "family": "infrared chalcogenide glasses", "design": {"base": "Te", "second": "Ge", "second_percent": 26, "third": "Se", "third_percent": 7, "fourth": null, "fourth_percent": 0}, "nominal_atomic_percent": {"Ge": 26.0, "Se": 7.0, "Te": 67.0}, "method": "A learned potential (a NEP) cooled 6 melts of about 100 atoms (starting temperature 1200 K) at 0.7 K/ps, under 0.3 GPa, and another, PET-MAD, annealed them. r²SCAN+rVV10 then relaxed each glass's atoms and volume at 0 K. The melts were cooled under a load, which was chosen to bring six trial glasses near their measured densities. So fast a quench leaves more disorder than a real glass has, and the composition may really crystallise or unmix. The cells were relaxed in r²SCAN+rVV10 at one k-point, without spin, first by VASP and then more tightly by our DFT code, which moved a cell's atoms by up to 0.76 Å. The density, the neighbours, the spectrum and HSE06's levels are our DFT code's, of the cells as it left them. The moduli, the formation energy and any dielectric constant are VASP's, of the cells as VASP had left them. A cell counts as relaxed if no force is over 0.15 eV/Å. A learned potential proposes how the ions follow a strain or a field, and directions in which it slides are pinned. That can leave one cell's modulus a fifth too high. The moduli are Voigt's averages, an upper bound. Neighbours are counted within 0.4 Å of the sum of their covalent radii but not across four-membered rings, and their means are over the atoms. The mean bond length averages each kind of bond's median. The formation energy is from the elements' crystals and molecules, whose runs had their own cutoff and k-meshes, with no correction. The electrons' responses are plain r²SCAN's. The spectrum is our DFT code's, of independent electrons on a 2×2×2 mesh, with the empty bands raised by HSE06's shift. Tauc's line is fitted where α is 100,000 to 400,000 per cm. The index is at 1550 nm, from that spectrum alone. The index leaves out the defects' absorption, below the Tauc gap or under 0.25 eV in r²SCAN. From that cut up to the foot of the range of Tauc's fit, or to 0.2 eV above the cut if that is higher, ε₂ is capped by a curve of Tauc's form, (1 − cut/E)², which is scaled to meet the spectrum there, so that ε₂ falls to zero with no step. That shape is a choice. The index's standard error holds the cut and the cap still. A nearly gapless cell's index can be a fifth from the others'. The gap between a cell's HSE06 levels is left out where its gap at Γ in r²SCAN+rVV10 is under 0.25 eV, as such a cell may have a lower state with spin. In plain r²SCAN the mean gap of the cells whose HSE06 gaps are given is 0.51 eV at Γ, but 0.34 eV on the spectrum's mesh, so a gap at Γ can overstate a cell's band gap.", "check_against_measurements": {"summary": "Against measurements on chalcogenide films and glasses, this method's mean error, and its root-mean-square error in a change, were: density 3% low and 4% (32 cases, and 1 with no value); Young's modulus 14% low and 20% (32 cases); index 7% high and 11% (18 cases); dielectric constant κ 4% high and 24% (8 cases, and 2 with no value); Tauc gap 22% low and 29% (27 cases). Over amorphous materials of all sorts, they were 1% high and 2% for 50 bond lengths, and 1% high and 13% for 53 coordination numbers. Between like materials the Tauc gap did no better than predicting no change. There were too few cases to judge dielectric constant κ. No formation energy or thermal conductivity was compared. The check didn't have the cap on the spectrum, or our DFT code's relaxation, spectra and levels, so the errors with those are untested.", "properties": {"density": {"bar": "met", "least_change_taken_as_resolved": "10%"}, "Young's modulus": {"bar": "missed, with an error in a change of 20%, against a bar of 13% and 44% for predicting no change", "least_change_taken_as_resolved": "22%"}, "refractive index": {"bar": "missed, with an error in a change of 11%, against a bar of 3.5% and 22% for predicting no change", "least_change_taken_as_resolved": "13%"}, "mean bond length": {"bar": "missed, with an error in a change of 2.7% among films, against a bar of 2% and 22% for predicting no change", "least_change_taken_as_resolved": "4%"}, "mean coordination number": {"bar": "missed, with an error in a change of 13% (15% among films), against a bar of 10% and 69% for predicting no change", "least_change_taken_as_resolved": "17%"}}, "failed": {"Tauc gap, between like materials": "an error in a change of 29%, against a bar of 9% and 24% for predicting no change"}}, "density_g_per_cm3": {"mean": 5.371, "standard_error": 0.026, "cells": 6}, "youngs_modulus_gpa": null, "refractive_index": {"mean": 4.218, "standard_error": 0.032, "cells": 6}, "tauc_gap_ev": {"mean": 0.661, "standard_error": 0.034, "cells": 6}, "mean_coordination": {"mean": 2.617, "standard_error": 0.015, "cells": 6}, "mean_bond_length_angstrom": {"mean": 2.655, "standard_error": 0.005, "cells": 6}, "formation_energy_ev_per_atom": {"mean": 0.037, "standard_error": 0.003, "cells": 6}, "reuss_lower_bound_on_youngs_modulus_gpa": null, "neighbours": {"Ge": {"Ge": {"number": 0.179, "median_distance_angstrom": 2.562}, "Se": {"number": 0.532, "median_distance_angstrom": 2.399}, "Te": {"number": 3.064, "median_distance_angstrom": 2.634}}, "Se": {"Ge": {"number": 1.976, "median_distance_angstrom": 2.399}, "Te": {"number": 0.143, "median_distance_angstrom": 2.635}}, "Te": {"Ge": {"number": 1.189, "median_distance_angstrom": 2.634}, "Te": {"number": 1.015, "median_distance_angstrom": 2.817}}}, "spectrum": {"note": "Near and below the gap it includes the defect states that so fast a quench leaves. There one cell's transition can dominate, and so coarse a mesh can exaggerate it.", "photon_energy_ev": [0.2, 0.7, 1.2, 1.7, 2.2, 2.7, 3.2, 3.7], "epsilon_2": [0.0, 3.124, 7.014, 11.987, 14.461, 13.819, 12.519, 11.132]}, "each_cells_hse06_gap_between_levels_at_gamma_ev": [0.501, null, 0.842, 0.773, 0.941, null], "hse06_shift_of_the_spectrum_ev": 0.315, "each_cells_refractive_index": [4.311, 4.168, 4.154, 4.293, 4.254, 4.129], "notes_on_the_results": {"why_null": "Values of youngs_modulus_gpa and reuss_lower_bound_on_youngs_modulus_gpa that aren't known to be sound are left out.", "remarks": ["Cell 1 gave no response to a field. As VASP had left it, its Born charges missed their sum rule by over 0.1 e an atom, as a stalled run's can, and it is left out.", "Cell 2 gave no response to a field. As VASP had left it, its gap in r²SCAN is under 0.25 eV, which is too narrow for a finite field.", "Cell 3 gave no response to a field. As VASP had left it, its ε∞ was very uneven or far too large, as a level in the gap can make it, and is left out.", "HSE06's highest filled and lowest empty levels at Γ may be a defect's.", "HSE06's shift is how much further apart it puts the six levels on each side of the gap, on average, than r²SCAN does.", "Tauc's line is fitted to the cells' mean r²SCAN spectrum of independent electrons, raised by HSE06's shift, where α is 100,000 to 400,000 cm⁻¹.", "The cells that have a spectrum have a mean density of 5.371 g/cm³.", "These cells' mean spectrum absorbs at the index's wavelength (α is about 30,000 cm⁻¹, before any cap), so that figure is the real part.", "The index depends on the place and the shape of its cut. With a linear ramp from 0.2 eV below the cut to 0.2 eV above it, in place of the cap, it would be 4.193."]}, "run_times": ["melt and quench on a learned NEP in LAMMPS, and an anneal on PET-MAD-S 1.6, 6 runs (100 atoms): 643 to 1,117 s each on 4 vCPUs (AMD EPYC, Intel Xeon).", "r²SCAN+rVV10 relaxation in our DFT code, 6 runs (100 atoms): 93 to 262 s each on 8 vCPUs (AMD EPYC).", "r²SCAN optical spectrum and HSE06 levels in our DFT code, 6 runs (100 atoms): 157 to 225 s each on 16 vCPUs (AMD EPYC, Intel Xeon)."]}